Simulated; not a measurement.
{"material": "amorphous SiO₂/largely crystalline HfO₂ with an oxide layer of 75% Ra and 25% Y", "family": "dipole layers between amorphous silica and largely crystalline hafnia", "design": {"dopant": "Ra", "codopant": "Y", "share": 25}, "added_cations_1e14_per_cm2": {"Ra": 5.44, "Y": 1.81}, "method": "Learned potentials made this structure. NEP89 quenched the two films, and PET-MAD relaxed them, and then, with every mass set to 25 u, melted the middle of the stack at 5000 K, held it at 3200 K for 4.5 ps, cooled it to 1400 K in 9 ps and then to 100 K, and relaxed it. r²SCAN at 500 eV (PAW, Γ point, dipole correction) then relaxed it for up to 12 steps, towards 0.12 eV/Å. Atoms tagged 0 stayed where the potentials put them, and those tagged 2 moved as one body. The undoped stacks' and crystalline oxides' values were calculated beforehand in the DFT code, with the same PAW files. A threshold shift is the vacuum step of a blank, which is the same stack with a layer of HfO₂, less this stack's.", "check_against_measurements": "This method missed its check: for six elements, differences between mean shifts were 0.32 V off, where 0.25 was allowed and predicting no change gives 0.44. That supports a large change's direction, and not its size. The other quantities are unchecked. No measured shift was compared for Ra. Measured with Y alone, in other stacks: −0.14 V for 0.1 nm of its oxide, and −0.22 V for 0.7 nm (Zheng et al., IEEE Transactions on Electron Devices, 2022).", "limits": "There is no silicon channel, gate metal or fixed charge, and the layer was put at the interface by hand. The potentials have no explicit long-range electrostatics. PET-MAD's energies favour large dipoles more than r²SCAN's do, so it probably exaggerates differences between layers. The slab's free faces can set its gap. The melt's height is fixed by an assumed volume for each oxide, which the added thickness mostly repeats.", "note": "This is one small glass. Its step scatters from glass to glass by 0.6 to 1.2 V, depending on the layer, so only the mean of many is a prediction. A state's shares are as the DFT code divides it among the atoms, and another division would give other shares.", "zero_of_the_shifts": "The blank only adds HfO₂ to HfO₂, which should shift nothing, yet its vacuum step lies 0.26 ± 0.05 V from that of the stack with no layer, for an unknown cause. So the zero of these shifts is unsure by about that much, and those from the blank were mostly more negative than the measured ones.", "threshold_shift_of_all_cells_V": {"mean": -0.952, "standard_error": 0.089, "cells": 128, "mean_from_the_stack_with_no_layer": -0.687}, "r2SCAN": {"vacuum_step_hafnia_less_silica_eV": 0.615, "slab_gap_eV": 2.786, "highest_filled_state_shares": {"O": 0.96, "Si": 0.0, "Hf": 0.04, "Y": 0.0, "Ra": 0.0}, "lowest_empty_state_shares": {"O": 0.71, "Si": 0.18, "Hf": 0.02, "Y": 0.07, "Ra": 0.03}, "threshold_shift_V": -1.706, "largest_force_left_eV_per_angstrom": 0.091, "dopants": {"Ra": {"effective_coordination_number": 6.58, "oxygen_bond_angstrom": 2.841, "share_of_its_oxygens_on_Si": 0.18, "share_of_its_oxygens_on_Hf": 0.91}, "Y": {"effective_coordination_number": 4.89, "oxygen_bond_angstrom": 2.259, "share_of_its_oxygens_on_Si": 0.9, "share_of_its_oxygens_on_Hf": 0.2}}, "Si_O_Si_bridges": 43, "oxygens_on_one_Si": 10, "O_O_bonds": 0}, "structure_from_the_learned_potentials": {"cell_angstrom": [10.5, 10.5, 30.0], "elements": "O O O Si O O Si Si O O O O O O Si O O Si Si O O O Si O O Si Si Si Si O O O Si Si O O O O O O O O O Si O Si O O O O O O Si Si Si O Si O Si O Si O O Si O Si Si O O O O O O O Hf Hf O O O Hf O O O Hf O Hf Hf O O O O Hf O Hf O O Hf O Hf O Hf O O Hf O Hf O O O O O O Hf O O O O Hf Hf Hf O O O O O Hf O Hf O O O Hf Hf Hf O O Hf O Hf O O O O O O Y Ra O O O Ra Y Ra Ra O O O O Ra Ra O", "tags": "01010100010011000111100111110000001010000111001100110011100000001111001121211112211112222111111121111222212212222111221122211112121121122122112111111111111111111", "positions_angstrom": [[1.491, 1.993, 8.875], [2.587, 4.173, 10.341], [9.067, 2.102, 5.369], [3.01, 1.425, 11.684], [9.126, 8.83, 7.526], [2.932, 5.597, 12.43], [10.117, 4.784, 8.25], [3.852, 3.66, 6.538], [1.049, 8.034, 7.593], [4.012, 0.936, 12.827], [8.272, 7.332, 5.526], [5.706, 0.946, 8.096], [7.534, 2.35, 9.529], [0.328, 10.112, 9.147], [5.2, 6.271, 7.152], [8.322, 10.027, 5.331], [3.523, 3.583, 8.098], [0.683, 0.984, 9.903], [3.396, 4.171, 11.761], [2.571, 2.905, 12.517], [8.918, 9.233, 11.75], [2.605, 4.09, 5.625], [10.39, 8.672, 8.529], [2.657, 8.049, 13.177], [5.076, 8.766, 9.989], [8.815, 3.014, 10.304], [7.634, 10.252, 11.696], [5.926, 8.213, 11.209], [1.323, 4.971, 6.0], [8.034, 4.657, 5.722], [4.728, 7.453, 6.146], [4.507, 6.543, 8.6], [7.152, 0.854, 8.847], [3.943, 8.838, 6.442], [2.911, 7.517, 10.487], [4.949, 4.838, 6.448], [9.743, 4.36, 9.784], [9.481, 3.463, 7.546], [6.614, 1.457, 5.65], [8.233, 0.871, 7.628], [0.058, 4.29, 5.26], [7.343, 10.324, 10.061], [4.99, 3.996, 11.92], [3.92, 7.91, 9.242], [1.112, 4.947, 7.628], [1.286, 8.006, 5.98], [9.901, 1.792, 10.484], [3.716, 1.927, 10.293], [4.82, 10.1, 6.015], [6.773, 6.34, 7.413], [7.25, 7.385, 10.683], [9.898, 7.744, 9.808], [9.26, 3.594, 5.929], [5.319, 1.043, 6.505], [2.793, 2.899, 9.317], [6.481, 4.304, 16.623], [3.32, 7.152, 12.042], [9.29, 6.03, 7.611], [9.034, 8.709, 5.902], [0.013, 8.662, 5.252], [8.076, 6.075, 6.529], [2.578, 8.879, 5.592], [1.52, 6.485, 5.503], [8.101, 0.973, 6.005], [5.012, 7.09, 12.012], [7.518, 4.054, 15.393], [8.889, 7.74, 11.083], [9.031, 6.541, 12.128], [3.565, 8.89, 8.021], [4.25, 2.17, 6.109], [1.688, 0.649, 11.165], [8.195, 3.67, 11.647], [6.918, 5.354, 24.041], [7.362, 2.411, 15.203], [4.206, 5.591, 24.141], [9.659, 8.987, 20.353], [2.28, 4.258, 20.812], [4.59, 4.443, 18.972], [0.613, 8.796, 18.643], [4.322, 1.689, 24.181], [8.23, 0.24, 24.183], [7.033, 2.012, 18.337], [6.857, 3.507, 20.732], [1.966, 9.211, 14.759], [4.179, 1.357, 17.738], [6.987, 7.282, 23.355], [1.424, 3.547, 22.572], [5.284, 7.304, 24.574], [0.004, 3.472, 24.16], [1.05, 10.074, 20.745], [2.96, 8.244, 16.482], [0.242, 4.074, 16.774], [7.967, 8.254, 19.614], [2.692, 1.793, 14.601], [8.299, 1.384, 21.847], [2.846, 7.054, 21.441], [9.58, 9.062, 23.976], [5.918, 0.279, 16.106], [3.88, 5.682, 20.323], [1.231, 5.816, 15.925], [4.341, 9.81, 17.175], [8.046, 8.04, 24.748], [8.333, 6.164, 22.21], [9.196, 5.091, 23.735], [5.713, 1.938, 22.748], [8.306, 2.058, 19.928], [2.736, 2.098, 23.099], [4.916, 5.378, 22.326], [3.75, 9.487, 19.144], [2.352, 5.004, 23.578], [3.001, 10.481, 24.34], [8.505, 8.995, 22.266], [6.408, 3.86, 22.593], [4.534, 2.666, 15.049], [3.314, 9.605, 21.924], [2.433, 6.642, 18.908], [10.279, 6.751, 24.221], [4.195, 8.918, 23.81], [1.091, 7.382, 17.278], [6.038, 8.836, 19.784], [4.653, 3.639, 24.655], [5.514, 10.499, 24.301], [8.041, 3.278, 23.639], [0.425, 1.848, 22.007], [1.46, 3.991, 18.344], [5.776, 2.124, 16.751], [0.367, 7.279, 20.727], [9.407, 1.783, 23.518], [10.015, 2.257, 17.104], [0.228, 0.334, 24.128], [5.925, 8.782, 17.817], [0.556, 5.146, 19.848], [6.85, 0.098, 22.675], [2.285, 8.525, 20.202], [0.38, 8.582, 15.725], [2.899, 7.332, 24.036], [1.709, 0.202, 22.607], [10.238, 5.949, 18.127], [1.316, 6.809, 22.829], [5.821, 8.753, 22.407], [9.59, 3.654, 19.793], [0.134, 5.07, 22.059], [0.858, 8.778, 22.944], [5.358, 6.978, 20.034], [3.078, 0.155, 15.712], [6.006, 2.302, 13.353], [1.243, 1.355, 18.672], [6.353, 0.165, 20.598], [7.596, 1.051, 12.568], [1.59, 3.202, 15.424], [7.494, 5.547, 19.041], [6.963, 5.331, 12.0], [8.654, 0.076, 16.423], [0.259, 5.137, 13.457], [1.358, 0.413, 13.954], [6.373, 9.331, 12.244], [9.27, 0.347, 19.434], [6.871, 4.594, 13.978], [3.829, 5.275, 16.617], [4.507, 2.01, 20.153], [9.025, 4.597, 15.6]]}, "structure_after_r2SCAN": {"cell_angstrom": [10.5, 10.5, 30.0], "elements": "O O O Si O O Si Si O O O O O O Si O O Si Si O O O Si O O Si Si Si Si O O O Si Si O O O O O O O O O Si O Si O O O O O O Si Si Si O Si O Si O Si O O Si O Si Si O O O O O O O Hf Hf O O O Hf O O O Hf O Hf Hf O O O O Hf O Hf O O Hf O Hf O Hf O O Hf O Hf O O O O O O Hf O O O O Hf Hf Hf O O O O O Hf O Hf O O O Hf Hf Hf O O Hf O Hf O O O O O O Y Ra O O O Ra Y Ra Ra O O O O Ra Ra O", "tags": "01010100010011000111100111110000001010000111001100110011100000001111001121211112211112222111111121111222212212222111221122211112121121122122112111111111111111111", "positions_angstrom": [[1.491, 1.993, 8.875], [2.635, 4.16, 10.326], [9.067, 2.102, 5.369], [3.084, 1.378, 11.696], [9.126, 8.83, 7.526], [3.001, 5.57, 12.391], [10.117, 4.784, 8.25], [3.852, 3.66, 6.538], [1.049, 8.034, 7.593], [4.228, 0.942, 12.721], [8.272, 7.332, 5.526], [5.706, 0.946, 8.096], [7.548, 2.338, 9.52], [0.334, 10.109, 9.125], [5.2, 6.271, 7.152], [8.322, 10.027, 5.331], [3.523, 3.583, 8.098], [0.72, 0.968, 9.907], [3.482, 4.143, 11.731], [2.673, 2.878, 12.483], [8.997, 9.202, 11.683], [2.605, 4.09, 5.625], [10.39, 8.672, 8.529], [2.814, 8.049, 13.141], [5.142, 8.75, 9.945], [8.837, 2.982, 10.318], [7.711, 10.213, 11.628], [6.002, 8.181, 11.158], [1.323, 4.971, 6.0], [8.034, 4.657, 5.722], [4.728, 7.453, 6.146], [4.507, 6.543, 8.6], [7.152, 0.854, 8.847], [3.943, 8.838, 6.442], [2.947, 7.522, 10.48], [4.949, 4.838, 6.448], [9.748, 4.338, 9.767], [9.481, 3.463, 7.546], [6.614, 1.457, 5.65], [8.233, 0.871, 7.628], [0.058, 4.29, 5.26], [7.385, 10.269, 9.989], [5.078, 3.999, 11.857], [3.943, 7.919, 9.251], [1.112, 4.947, 7.628], [1.286, 8.006, 5.98], [9.928, 1.769, 10.467], [3.743, 1.893, 10.257], [4.82, 10.1, 6.015], [6.773, 6.34, 7.413], [7.325, 7.368, 10.622], [9.948, 7.701, 9.769], [9.26, 3.594, 5.929], [5.319, 1.043, 6.505], [2.812, 2.873, 9.327], [6.696, 4.208, 16.556], [3.404, 7.116, 12.023], [9.29, 6.03, 7.611], [9.034, 8.709, 5.902], [0.013, 8.662, 5.252], [8.076, 6.075, 6.529], [2.578, 8.879, 5.592], [1.52, 6.485, 5.503], [8.101, 0.973, 6.005], [5.09, 7.049, 11.934], [7.697, 4.001, 15.3], [8.952, 7.693, 11.065], [9.108, 6.501, 12.1], [3.565, 8.89, 8.021], [4.25, 2.17, 6.109], [1.752, 0.628, 11.117], [8.235, 3.635, 11.65], [7.294, 5.203, 23.884], [7.534, 2.383, 15.04], [4.582, 5.44, 23.984], [9.99, 8.83, 20.192], [2.624, 4.144, 20.659], [4.934, 4.285, 18.839], [0.902, 8.654, 18.51], [4.699, 1.538, 24.023], [8.606, 0.089, 24.026], [7.355, 1.812, 18.162], [7.209, 3.325, 20.578], [2.163, 9.189, 14.748], [4.508, 1.26, 17.672], [7.364, 7.131, 23.197], [1.8, 3.396, 22.414], [5.66, 7.153, 24.417], [0.38, 3.321, 24.003], [1.387, 9.923, 20.602], [3.286, 8.197, 16.254], [0.411, 3.963, 16.714], [8.295, 8.12, 19.431], [2.875, 1.75, 14.622], [8.686, 1.229, 21.692], [3.205, 6.925, 21.276], [9.956, 8.911, 23.819], [6.034, 0.264, 15.825], [4.218, 5.557, 20.127], [1.412, 5.744, 15.77], [4.615, 9.772, 17.024], [8.423, 7.889, 24.59], [8.709, 6.013, 22.053], [9.572, 4.94, 23.577], [6.089, 1.787, 22.59], [8.62, 1.912, 19.774], [3.113, 1.947, 22.942], [5.292, 5.228, 22.169], [4.065, 9.357, 18.971], [2.728, 4.853, 23.421], [3.377, 10.33, 24.183], [8.881, 8.844, 22.108], [6.784, 3.709, 22.435], [4.686, 2.659, 14.993], [3.69, 9.471, 21.753], [2.786, 6.54, 18.705], [10.655, 6.6, 24.063], [4.572, 8.767, 23.653], [1.385, 7.227, 17.16], [6.377, 8.736, 19.624], [5.029, 3.488, 24.498], [5.89, 10.348, 24.143], [8.417, 3.128, 23.482], [0.812, 1.702, 21.845], [1.743, 3.869, 18.18], [6.046, 2.059, 16.679], [0.739, 7.129, 20.586], [9.784, 1.632, 23.36], [10.182, 2.182, 17.014], [0.604, 0.183, 23.971], [6.325, 8.908, 17.661], [0.854, 4.97, 19.722], [7.226, -0.052, 22.518], [2.62, 8.392, 20.047], [0.603, 8.548, 15.682], [3.275, 7.181, 23.879], [2.086, 0.051, 22.45], [10.514, 5.834, 18.024], [1.692, 6.658, 22.672], [6.197, 8.602, 22.25], [9.904, 3.516, 19.652], [0.491, 4.909, 21.915], [1.234, 8.627, 22.786], [5.673, 6.882, 19.832], [2.991, 0.21, 15.903], [6.13, 2.27, 13.3], [1.527, 1.131, 18.462], [6.716, 0.036, 20.458], [7.692, 1.059, 12.395], [1.704, 3.138, 15.286], [7.744, 5.385, 18.87], [7.049, 5.332, 12.013], [8.76, -0.207, 16.611], [0.368, 4.957, 13.409], [1.751, 0.363, 13.718], [6.468, 9.284, 12.199], [9.565, 0.178, 19.285], [6.981, 4.638, 13.956], [4.015, 5.062, 16.454], [4.793, 1.857, 20.118], [9.196, 4.544, 15.498]]}, "run_times": ["melt and quench of 2 cells with the learned potential PET-MAD, 64 runs (161 atoms): 4,298 to 8,013 s each on 4 vCPUs (AMD EPYC).", "r²SCAN relaxation, 128 runs (161 atoms): 317 to 2,439 s each on 16 vCPUs (AMD EPYC, Intel Xeon).", "HSE06 single point, 4 runs (161 atoms): 705 to 939 s each on 16 vCPUs (AMD EPYC, Intel Xeon)."]}